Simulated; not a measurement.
{"formula": "NaLi2LaBr6", "space_group": "R3", "property": "Bader charges", "method": {"name": "r²SCAN+rVV10, with Bader's analysis of the density", "program": "our DFT code", "known_error": "In our tests on over 100 crystals, our DFT code's and VASP's mean charges of an element differed by 0.01 e in the median, and by about 0.3 e at most, in perchlorates, where our DFT code's match a calculation with all the electrons."}, "notes": ["A Bader charge is not an oxidation state: in a salt it's usually smaller, and in an alloy it also counts how the atoms share the space.", "Our own script averages the atoms' charges, and gives any maximum of the density on a bond between two like atoms of a non-metal or metalloid to those atoms.", "The remaining notes are on the crystal's structure and ground state.", "The gap of a halide in r²SCAN+rVV10 is typically 25 to 35% too narrow, by our tests."], "structure": {"cell": {"a": 7.115, "c": 19.197}, "sites": [["Na", "3a", 0, 0, 0], ["Li", "3a", 0, 0, 0.2007], ["Li", "3a", 0, 0, 0.7006], ["La", "3a", 0, 0, 0.5041], ["Br", "9b", 0.0427, 0.3407, 0.7725], ["Br", "9b", 0.0427, 0.7039, 0.2734]], "relaxed_in": "r²SCAN+rVV10", "starting_structure": "a calculated one from the Alexandria database"}, "values": {"mean_charges_e": {"Na": 0.88, "Li": 0.91, "La": 2.03, "Br": -0.79}, "mean_basin_volumes_Å3": {"Na": 9.8, "Li": 4.0, "La": 22.1, "Br": 39.9}}, "ground_state": {"method": "r²SCAN+rVV10", "program": "our DFT code", "energy_above_hull_meV_per_atom": 53, "magnetic_order": "none"}, "run_times": {"this_property": ["Our DFT code, r²SCAN+rVV10 single point with Bader charges (10 atoms, 162 k-points): 55 s on 4 vCPUs (Intel Xeon)."]}}